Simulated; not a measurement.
{"formula": "BaPt", "space_group": "P6_3/mmc", "property": "optical response and colour of a metal", "method": {"name": "r²SCAN", "program": "dft", "known_error": "In our tests on 21 metals, its reflectance near 633 nm missed the measured one by 4 percentage points in the median, but by 19 to 28 in copper, TiN and AuAl₂, and in an earlier test by 38 in VN."}, "notes": ["The spectrum is that of independent particles, without local fields or spin–orbit coupling. The free electrons' damping isn't calculated, but taken as 0.1 eV. The transitions between bands are smeared by 0.1 eV, and their lifetimes, which would smooth peaks and dips, are left out.", "A reflectance is a flat surface's at normal incidence, and the colour is that of its mirror reflection in daylight. They and ε are means over polarisations. The film is free-standing and has that mean ε, and the sunlight is AM1.5G. The sphere is far smaller than the wavelength, and a value for a range is a mean over photon energy. The dip is the lowest clear local minimum from 390 to 750 nm, and its place is only rough.", "The lowest plasmon is taken as the first energy at which ε₁ rises through zero with an ε₂ under 2, or under 5 if that zero is sharp. The strongest peak of energy loss can lie far higher."], "caution": "The crystal's structure or ground state is in some doubt; see the notes after the results.", "structure": {"cell": {"a": 5.082, "c": 5.452}, "sites": [["Ba", "2c", "1/3", "2/3", 0.25], ["Pt", "2a", 0, 0, 0]], "relaxed_in": "r²SCAN", "starting_structure": "a measured one from the Crystallography Open Database"}, "values": {"unscreened_plasma_energy_of_free_electrons_eV": 2.41, "least_unscreened_plasma_energy_over_polarisations_eV": 2.23, "polarisation_of_plasmon_and_onset": "along c", "lowest_plasmon_eV": 7.66, "interband_onset_eV": null, "reflectance_percent": {"450 nm": 36, "550 nm": 30, "633 nm": 32, "650 nm": 32}, "permittivity_at_633_nm": {"ε1": 2.8, "ε2": 6.8}, "dip_in_reflectance": {"wavelength_nm": 530, "reflectance_percent": 30}, "interband_ε2": {"0.5 eV": 52, "0.75 eV": 31, "1 eV": 10, "1.25 eV": 8.2, "1.5 eV": 7.8, "2 eV": 6.9, "3 eV": 7.1, "5 eV": 8.2}, "colour_CIELAB": {"L*": 63, "a*": 3, "b*": -5, "C*": 6}, "sunlight_absorbed_by_an_opaque_piece_percent": 59, "daylight_through_a_10_nm_film_percent": 54, "width_of_hyperbolic_range_eV": 0.18, "absorption_of_a_small_sphere_in_water_um2_per_um3": {"400 to 700 nm": 15, "700 to 1350 nm": 8.0}, "mean_interband_ε2_from_800_to_2500_nm": 19}, "ground_state": {"method": "r²SCAN", "program": "dft", "energy_above_hull_meV_per_atom": 0, "magnetic_order": "none"}, "notes_on_the_results": {"notes": ["The free electrons' plasma energy is 2.41 eV (2.2 across c and 2.7 along c). The plasmon is given for light polarised along c, where the crystal conducts best. That polarisation's ε₁ first rises through zero at 0.23 eV, but with an ε₂ of 188 that is too damped to count as a plasmon. The lowest zero that is sharp, or has little loss, is the plasmon at 7.66 eV. By axis, the lowest plasmons are: none under 8 eV (a zero at 0.82 eV is too damped) across c and 7.66 eV (a zero at 0.23 eV is too damped) along c.", "Up to 8 eV, the mean ε₂ of the transitions between bands has local peaks of 10 at 3.3 eV and 12 at 4.2 eV. For light polarised along c, the ε₂ of the transitions between bands is already over 1 at 0.3 eV, the lowest energy that is looked at, so no onset is given. A clear window, in which it stays under 1 just above the plasmon, is looked for only where the plasmon lies under 5 eV.", "At 633 nm, by axis, ε is 4.9 + 5.1i across c and −1.4 + 10i along c. Depending on the polarisation, it reflects 24% across c and 46% along c, a contrast of 22 points.", "Between 0.5 and 5 eV, a small sphere of it in water absorbs with its most prominent peak at 0.79 eV, where its cross-section for each volume is 7.7 μm² per μm³ and ε is −1.2 + 6.8i for the polarisation that absorbs most. By 5 eV that cross-section has risen further, to 65. The sphere's plasmon needs ε₁ near −3.5 and a small ε₂.", "From 1.06 eV to 1.24 eV the crystal is hyperbolic: ε₁ is negative for one polarisation and positive for another, and in both larger in size than ε₂. The loss matters least at 1.16 eV, where ε is 7.0 + 6.6i across c and −24 + 14i along c. Its lower end is set by the positive ε₁, where ε is 5.7 + 5.8i across c. Its upper end is set by the positive ε₁, where ε is 7.3 + 7.3i across c.", "The remaining notes are on the crystal's structure and ground state.", "Learned potentials relaxed some other structures of this formula and put them higher, and DFT didn't calculate them, so one may still be lower."]}, "run_times": {"this_property": ["r²SCAN single point with independent-particle optics (4 atoms, 648 k-points, 54 empty bands): 13 min on 4 vCPUs (AMD EPYC)."]}}